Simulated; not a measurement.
{"formula": "Ti2Zn3", "space_group": "P4/m", "property": "relaxed structure and formation energy", "method": {"name": "r²SCAN", "program": "dft", "known_error": "On alloys and other crystals with few anions or none in our tests, it missed measured formation enthalpies by 0.05 eV per atom and volumes by 1.5% on average. Its competing phases and elements may have used any of our builds. Put on one zero, their energies agreed within 0.13 meV per atom in nine of ten, but about one magnetic run in fifty ended in another state."}, "notes": ["A learned potential took the relaxation's first steps, and DFT finished it. No distortion of lower symmetry was looked for, except any that an order of spins or orbitals brings, so the crystal may be unstable against one.", "The hull is built from a list of measured and predicted phases of these elements, in the same method. Most of those were relaxed by a learned potential and then loosely by DFT, which in a few left the potential's cell as it was.", "In our tests the cohesive energies of 22 transition metals missed by 0.4 eV per atom on average, and a compound carries its elements' errors in proportion.", "The states at the Fermi level are averaged over about 0.1 eV.", "A label such as Zn1 counts that element's sites, in the structure's order.", "The formation energy is relative to ω-Ti (lower in r²SCAN than its usual form) and hcp Zn.", "r²SCAN can give a metal moments that are too large, or that the real one lacks, and can choose the wrong order."], "values": {"formation_energy_eV_per_atom": -0.213, "energy_above_hull_meV_per_atom": 66, "cohesive_energy_eV_per_atom": 2.97, "band_gap_eV": 0.0, "states_at_fermi_level_per_eV_per_atom": 0.54, "unenhanced_sommerfeld_coefficient_mJ_per_K2_per_mol_of_atoms": 1.27, "density_g_per_cm3": 6.41, "volume_Å3_per_atom": 15.13, "magnetic_order": "antiferromagnetic", "kind_of_order_is_decided_in_this_method": true, "net_moment_μB_per_formula_unit": 0.0, "dimensions_of_bonding": 3, "is_polar": false, "nearest_neighbours_Å": {"Ti–Zn": 2.75}, "neighbours": {"Ti": "9 Zn (2 at 2.75, 5 at 2.76 and 2 at 2.82 Å) and 3 Ti (2 at 2.77 and 1 at 2.88 Å) [cuboctahedron]", "Zn1": "4 Ti at 2.76 Å and 8 Zn at 2.76 Å [cuboctahedron]", "Zn2": "8 Ti at 2.76 Å and 4 Zn at 2.82 Å [cuboctahedron]", "Zn3": "6 Ti (2 at 2.75, 2 at 2.76 and 2 at 2.82 Å) and 6 Zn (3 at 2.76, 2 at 2.77 and 1 at 2.82 Å) [cuboctahedron]"}, "lowest_mixture_of_other_formulas": [{"formula": "TiZn2", "space_group": "P6_3/mmc", "share_of_atoms": 0.6, "formation_energy_eV_per_atom": -0.29, "structure_is_from": "the Materials Project"}, {"formula": "TiZn", "space_group": "P4/mmm", "share_of_atoms": 0.4, "formation_energy_eV_per_atom": -0.263, "structure_is_by_analogy": true}], "energy_above_that_mixture_meV_per_atom": 66}, "structure": {"cell": {"a": 6.232, "c": 3.896}, "sites": [["Ti", "4j", 0.2044, 0.3921, 0], ["Zn", "1a", 0, 0, 0], ["Zn", "1d", 0.5, 0.5, 0.5], ["Zn", "4k", 0.0948, 0.6999, 0.5]], "relaxed_in": "r²SCAN", "before_relaxation": {"source": "a calculated one, made by putting other elements into a structure from the Materials Project or the Crystallography Open Database and relaxing it with the learned potential PET-OMat", "space_group": "P4/m", "cell": {"a": 6.327, "c": 3.854}, "sites": [["Ti", "4j", 0.1999, 0.3951, 0], ["Zn", "1a", 0, 0, 0], ["Zn", "1d", 0.5, 0.5, 0.5], ["Zn", "4k", 0.1004, 0.7002, 0.5]]}}, "notes_on_the_results": {"notes": ["Another structure of this formula, one from Alexandria in space group I4/mmm, lies 33 meV per atom below the crystal. That structure has a formation energy of −0.247 eV per atom and 15.1 Å³ per atom, and is listed with 5 atoms in its primitive cell. On its own mesh of k-points, that structure's gap is zero in r²SCAN."]}, "run_times": {"relaxation_and_ground_state": ["The learned potential PET-MAD, first guess at the structure, which DFT may not use (10 atoms): 13 s on 4 vCPUs (Intel Xeon).", "r²SCAN single point, 4 runs (spin-polarised): from 6 s (10 atoms, 72 k-points) to 68 s (10 atoms, 576 k-points) on 4 vCPUs (Intel Xeon), summing to 2.8 min.", "r²SCAN relaxation, 2 runs (spin-polarised, 5 steps): 42 s (20 atoms, 5×5×5 k-mesh) and 53 s (10 atoms, 250 k-points) on 4 vCPUs (Intel Xeon).", "r²SCAN single point, 3 runs (10 atoms, light settings): from 10 s (300 k-points) to 28 s (320 k-points, spin-polarised) on 4 vCPUs (Intel Xeon), summing to 60 s.", "r²SCAN single point, 14 runs (spin-polarised, light settings): from 6 s (10 atoms, 384 k-points) to 42 s (20 atoms, 150 k-points) on 16 vCPUs, summing to 3.6 min.", "r²SCAN single point with band energies (20 atoms, 288 k-points, bands at 130 k-points, spin-polarised): 2.3 min on 4 vCPUs (Intel Xeon 6975P-C).", "Together these used 89 vCPU-minutes."]}}